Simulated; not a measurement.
{"formula": "CsNiPdF6", "space_group": "C2", "property": "Bader charges", "method": {"name": "r²SCAN+U (U = 2.4 eV on Ni), with Bader's analysis of the density", "program": "our DFT code", "known_error": "In our tests on over 100 crystals, our DFT code's and VASP's mean charges of an element differed by 0.01 e in the median, and by about 0.3 e at most, in perchlorates, where our DFT code's match a calculation with all the electrons."}, "notes": ["Sites are numbered by element in the order of the structure's list, and are given only where an element's atoms differ by 0.05 e or more.", "A Bader charge is not an oxidation state: in a salt it's usually smaller, and in an alloy it also counts how the atoms share the space.", "Our own script averages the atoms' charges, and gives any maximum of the density on a bond between two like atoms of a non-metal or metalloid to those atoms.", "The remaining notes are on the crystal's structure and ground state.", "r²SCAN+U can choose the wrong magnetic order, or give one to a crystal that really has none."], "caution": "The crystal's structure or ground state is in some doubt; see the notes after the results.", "structure": {"cell": {"a": 5.424, "b": 9.185, "c": 6.628, "beta": 90.75}, "sites": [["Cs", "2a", 0, 0, 0], ["Ni", "2b", 0, 0.6653, 0.5], ["Pd", "2b", 0, 0.3296, 0.5], ["F", "4c", 0.1366, 0.4914, 0.6606], ["F", "4c", 0.1691, 0.8034, 0.6806], ["F", "4c", 0.179, 0.1796, 0.6577]], "relaxed_in": "r²SCAN+U (U = 2.4 eV on Ni)", "starting_structure": "a calculated one from the Alexandria database"}, "values": {"mean_charges_e": {"Cs": 0.96, "Ni": 1.49, "Pd": 1.59, "F": -0.67}, "charges_of_unlike_sites_e": {"F1": -0.65, "F2": -0.72, "F3": -0.65}, "mean_basin_volumes_Å3": {"Cs": 36.7, "Ni": 9.0, "Pd": 12.6, "F": 15.4}}, "ground_state": {"method": "r²SCAN+U", "program": "our DFT code", "energy_above_hull_meV_per_atom": 74, "magnetic_order": "ferromagnetic", "kind_of_order_is_decided_in_this_method": false}, "notes_on_the_results": {"notes": ["The basins leave out 9% of the cell, where the density is under 0.001 electrons per bohr³.", "The remaining notes are on the crystal's structure and ground state.", "The magnetic order is undecided, since the lowest states are too close to rank with confidence.", "The crystal has moments on Pd, which has no U, and in our tests on such compounds the gap in r²SCAN+U was typically a third of HSE06's."]}, "run_times": {"this_property": ["Our DFT code, r²SCAN+U single point with Bader charges (9 atoms, 240 k-points, spin-polarised): 28 s on 16 vCPUs (Intel Xeon)."]}}